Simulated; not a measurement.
{"formula": "SeO2", "space_group": "Cc", "property": "dielectric response", "method": {"name": "r²SCAN perturbation theory for the field, and r²SCAN+rVV10 finite displacements for the vibrations, at 0 K", "program": "dft", "known_error": "In our tests against measurements, in r²SCAN, electronic permittivities of main-group and closed-shell compounds were typically 4% too high (65 crystals), and static ones under 20 were 4% off (85, mostly measured at room temperature)."}, "notes": ["The indices and the reflectance, at normal incidence, hold well below the gap and above the vibrations, and the polarisability is by Clausius and Mossotti's relation. A single permittivity is a mean over directions, and the single index and the reflectance follow from the mean electronic permittivity. The principal indices are listed lowest first, and the birefringence is their spread.", "Tensors have x along a and y in the plane of a and b, and a Born tensor is that of the atom at its site's listed position, with a row for each direction of the field. An element's sites are numbered in the structure's order.", "The listed frequencies are harmonic, at Γ and transverse, with each degenerate set given once. Stability away from Γ wasn't calculated.", "The remaining notes are on the crystal's structure and ground state.", "The gap in r²SCAN+rVV10 is typically 20 to 30% too narrow, by our tests."], "caution": "Some of these results are doubtful; see the notes after them.", "structure": {"cell": {"a": 7.86, "b": 13.473, "c": 4.002, "beta": 118.87}, "sites": [["Se", "4a", 0, 0.143, 0], ["Se", "4a", 0.0481, 0.3786, 0.2075], ["O", "4a", -0.0029, 0.255, 0.2801], ["O", "4a", 0.2513, 0.346, 0.1241], ["O", "4a", 0.3918, 0.0973, 0.2674], ["O", "4a", 0.4857, 0.4327, 0.7954]], "relaxed_in": "r²SCAN+rVV10", "starting_structure": "a calculated one from the Alexandria database"}, "values": {"static_permittivity": 8.56, "electronic_permittivity": 3.51, "ionic_permittivity": 5.05, "refractive_index": 1.87, "principal_refractive_indices": [1.747, 1.914, 1.951], "birefringence": 0.204, "reflectance_below_the_gap": 0.092, "electronic_polarisability_Å3_per_formula_unit": 5.04, "static_permittivity_tensor": [[10.1, 0, 2.53], [0, 9.9, 0], [2.53, 0, 5.66]], "electronic_permittivity_tensor": [[3.49, 0, 0.37], [0, 3.66, 0], [0.37, 0, 3.37]], "born_charges_e": [{"site": "Se1", "mean": 3.17, "tensor": [[2.93, 0.08, 1.31], [-0.2, 3.38, 0.3], [0.65, 0.13, 3.19]]}, {"site": "Se2", "mean": 2.77, "tensor": [[3.18, 0, 0.02], [0.14, 2.91, -0.96], [0.74, -0.29, 2.22]]}, {"site": "O1", "mean": -1.56, "tensor": [[-0.74, -1.0, -0.17], [0.17, -3.01, -0.64], [0.13, -0.37, -0.92]]}, {"site": "O2", "mean": -1.72, "tensor": [[-3.16, 0.4, -0.56], [-0.09, -0.63, -0.02], [-1.56, 0.09, -1.36]]}, {"site": "O3", "mean": -1.38, "tensor": [[-1.32, 0.1, -0.56], [-0.05, -1.01, -0.74], [-0.37, 0.01, -1.8]]}, {"site": "O4", "mean": -1.29, "tensor": [[-0.89, 0.05, -0.03], [0.45, -1.64, -0.52], [0.4, -0.38, -1.33]]}], "infrared_active_frequencies_cm-1": [42, 47, 73, 92, 92, 105, 114, 124, 130, 158, 198, 237, 256, 282, 287, 301, 304, 315, 327, 357, 383, 432, 462, 523, 527, 544, 593, 645, 672, 924, 925, 957, 958], "permittivity_that_each_adds": [0.91, 0.54, 0.05, 0.14, 0.0, 0.21, 0.01, 0.02, 0.01, 0.24, 0.06, 0.98, 0.0, 0.11, 0.01, 0.07, 0.09, 0.0, 0.12, 0.02, 0.0, 0.37, 0.21, 0.34, 0.0, 0.07, 0.01, 0.27, 0.07, 0.01, 0.05, 0.02, 0.02], "other_optical_frequencies_cm-1": [], "highest_polar_longitudinal_frequency_cm-1": 974}, "measured": ["Measured on SeO2 (P42/mbc): refractive index 1.76 (at 589 nm).", "Measured on SeO2 (P42/mbc): size of the birefringence 0.03 (at 589 nm)."], "ground_state": {"method": "r²SCAN+rVV10", "program": "dft", "energy_above_hull_meV_per_atom": 59, "magnetic_order": "none"}, "notes_on_the_results": {"notes": ["Of the 5.05 that the ions add to the mean permittivity, 0.98 comes from the vibration at 237 cm⁻¹ (kinetic energy 72% O and 28% Se), 0.91 from that at 42 cm⁻¹ (63% Se and 37% O) and 0.54 from that at 47 cm⁻¹ (68% Se and 32% O). The polar vibrations' mean frequency, weighted by what each adds and taken over inverse squares, is 77 cm⁻¹.", "The lowest optical vibration's kinetic energy is 63% Se and 37% O, and the highest one's 84% O and 16% Se.", "In this method a strain lowers the structure's energy, so it is mechanically unstable, and these values are for it undistorted.", "The remaining notes are on the crystal's structure and ground state.", "The crystal lies 59 meV per atom above another structure of this formula, a measured one (COD 9008418) in space group P4_2/mbc."]}, "run_times": {"this_property": ["r²SCAN+rVV10 finite-difference Γ-point phonons with their ground state (12 atoms, 54 k-points): 93 s on 16 vCPUs (Intel Xeon).", "r²SCAN DFPT permittivity and Born charges with their ground state (12 atoms, 54 k-points, further k-points of its own for the field's response): 12 s on 16 vCPUs (AMD EPYC).", "Together these used 28 vCPU-minutes."]}}